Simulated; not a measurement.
{"formula": "AuTiF6", "space_group": "C2/m", "property": "one free layer's structure and bands, and the energy to peel it off the crystal", "method": {"name": "r²SCAN+U+rVV10 (U = 1.4 eV on Ti), with HSE06 for the gap that is marked so", "program": "dft", "known_error": "Layers with moments or a Hubbard U are all but untested against measurement, and in our tests of r²SCAN+rVV10 on others its exfoliation energies lay within the wide scatter of measurements for three crystals and 35% under the one measurement for a fourth, the gaps of 11 monolayers were on average a fifth narrower than tunnelling spectra give on a substrate (which itself narrows them), and the ionisation energies of three dichalcogenides were within 0.15 eV of the usual values on a substrate, so that with the narrow gaps their affinities came out 0.4 to 0.6 eV too large, while wide-gap BN's ionisation energy was 1.5 eV too small. Those tests were all without HSE06."}, "notes": ["Energies are for each Å² that the layer has in the crystal.", "The gap is called direct or indirect in the zone of the layer's magnetic cell.", "X lies along the layer's a, and Y along its b.", "Here k is in the reciprocal vectors of the layer's cell.", "The layer's gap and levels depend on the Hubbard U, and on the program: in our tests on three such layers, two programs' gaps differed by 0.03 to 0.5 eV.", "The layer's other figures leave out spin–orbit coupling.", "The free layer keeps the order of spins that it has within the crystal, and no other was tried.", "The layer was relaxed with about 14 Å of vacuum between its images, keeping its symmetry, and wasn't tested for distortions or unstable vibrations. Its cell is converged to about 0.3% by its stress, with any steps made between relaxations in fixed cells.", "The space group and the ground state are the bulk crystal's, as are the sizes of the errors in the later notes, though their warnings about the method hold for the layer too.", "The remaining notes are on the crystal's structure and ground state.", "With spin–orbit coupling a gap in r²SCAN+U+rVV10 is usually too narrow, so it needn't be nearer the real one than the gap without.", "r²SCAN+U+rVV10 can choose the wrong magnetic order, or give one to a crystal that really has none."], "caution": "Some of these results are doubtful; see the notes after them.", "values": {"exfoliation_energy_meV_per_Å2": 20.2, "exfoliation_energy_meV_per_atom": 74, "exfoliation_energy_without_relaxing_the_layer_meV_per_Å2": 27.1, "layer_band_gap_eV": 1.45, "layer_gap_is_direct": null, "layer_least_direct_gap_eV": 1.51, "layer_least_direct_gap_at": "a point near k = (0.19, 0.5)", "layer_band_gap_hse06_eV": 3.0, "layer_band_gap_with_spin_orbit_eV": 1.35, "layer_ionisation_energy_eV": 8.35, "layer_electron_affinity_eV": 6.89, "layer_magnetic_order": "antiferromagnetic", "layer_thickness_between_outermost_nuclei_Å": 2.71, "layer_strain_when_freed_percent": {"least": -7.3, "greatest": -4.0}, "layer_spacing_in_the_crystal_Å": 3.73, "shortest_contact_between_layers_Å": 2.76}, "structure": {"free_layer": {"layer_group_in_its_standard_setting": "p2/m11", "cell": {"a": 5.48, "b": 9.45, "gamma": 90.0}, "columns": ["element", "x", "y", "height_Å", "moment_within_its_sphere_μB"], "atoms": [["Au", 0.0, 0.25, 0.0, 0.59], ["Au", 0.0, 0.75, 0.0, -0.59], ["Ti", 0.5, 0.0, 0.0, 0.0], ["Ti", 0.5, 0.5, 0.0, 0.0], ["F", 0.5, 0.375, -1.357, -0.01], ["F", 0.5, 0.875, -1.357, 0.01], ["F", 0.2484, 0.108, -0.866, 0.08], ["F", 0.2484, 0.608, -0.866, -0.08], ["F", 0.7516, 0.108, -0.866, 0.08], ["F", 0.7516, 0.608, -0.866, -0.08], ["F", 0.2484, 0.392, 0.866, 0.08], ["F", 0.2484, 0.892, 0.866, -0.08], ["F", 0.7516, 0.392, 0.866, 0.08], ["F", 0.7516, 0.892, 0.866, -0.08], ["F", 0.5, 0.125, 1.357, -0.01], ["F", 0.5, 0.625, 1.357, 0.01]], "relaxed_in": "r²SCAN+U+rVV10 (U = 1.4 eV on Ti)"}, "bulk_crystal": {"cell": {"a": 8.039, "b": 5.709, "c": 5.096, "beta": 112.02}, "sites": [["Au", "2a", 0, 0, 0], ["Ti", "2d", 0, 0.5, 0.5], ["F", "4i", 0.279, 0, 0.5198], ["F", "8j", 0.0809, 0.2662, 0.7878]], "relaxed_in": "r²SCAN+U+rVV10 (U = 1.4 eV on Ti)", "starting_structure": "a calculated one from the Alexandria database"}}, "ground_state": {"method": "r²SCAN+U+rVV10", "program": "dft", "energy_above_hull_meV_per_atom": 54, "magnetic_order": "antiferromagnetic"}, "notes_on_the_results": {"notes": ["The layer changes its shape when it's freed, with atoms moving by up to 0.6 Å.", "The layer's gap comes out indirect, with its valence top at Y and its conduction bottom at S, but by under 0.1 eV, too little for the method to settle.", "In HSE06, by the DFT code, at the same positions and without spin–orbit coupling, the layer's gap is 3.00 eV. The crystal's gap in HSE06 is 3.07 eV.", "In the DFT code's r²SCAN+U+rVV10, the layer's gap is 1.35 eV with spin–orbit coupling and 1.45 eV without. The run with the coupling was started with the spins along the layer's normal.", "The cell given is the layer's magnetic one, with 2 times the area of its chemical cell.", "The shortest contact between the crystal's layers is Au–F, which may be partly a chemical bond, unlike those in the van der Waals crystals of our tests.", "The remaining notes are on the crystal's structure and ground state.", "The crystal has moments on Au, which has no U, and in our tests on such compounds the gap in r²SCAN+U+rVV10 was typically a third of HSE06's."]}, "run_times": {"this_property": ["r²SCAN+U+rVV10 single point, 10 runs (16 atoms, spin-polarised): from 8 s (96 k-points) to 15 s (12 k-points, cell with vacuum) on 16 vCPUs (AMD EPYC), summing to 1.9 min.", "r²SCAN+U+rVV10 relaxation in a fixed cell, 9 runs (16 atoms, 12 k-points, spin-polarised, cell with vacuum): from 17 s (3 steps) to 27 s (6 steps) on 16 vCPUs (AMD EPYC), summing to 3.3 min.", "r²SCAN+U+rVV10 single point with band energies, 5 runs (16 atoms, spin-polarised, cell with vacuum): from 20 s (8 k-points, bands at 15 k-points) to 44 s (15 k-points, bands at 60 k-points) on 16 vCPUs (AMD EPYC), summing to 2.8 min.", "HSE06 single point with band energies (16 atoms, 8 k-points, bands at 2 k-points, spin-polarised, cell with vacuum): 43 s on 32 vCPUs (AMD EPYC).", "HSE06 single point with band energies (16 atoms, 36 k-points, bands at 7 k-points, spin-polarised): 39 s on 16 vCPUs (AMD EPYC).", "r²SCAN+U+rVV10+SOC single point with band energies, 2 runs (16 atoms, 8 k-points, cell with vacuum): 31 s (with a search for the band edges over many further k-points) and 44 s (bands at 15 k-points) on 16 vCPUs (AMD EPYC).", "Together these used 3.0 vCPU-hours."]}}